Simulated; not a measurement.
{"material": "amorphous SiO₂/largely crystalline HfO₂ with an oxide layer of 50% Mg and 50% Sc, at 10.9×10¹⁴ cations/cm²", "family": "thinner and thicker dipole layers between amorphous silica and largely crystalline hafnia", "design": {"dopant": "Sc", "codopant": "Mg", "share": 50, "cations": 12}, "added_cations_1e14_per_cm2": {"Mg": 5.44, "Sc": 5.44}, "method": "Learned potentials made this structure. NEP89 quenched the two films, and PET-MAD relaxed them, and then, with every mass set to 25 u, melted the middle of the stack at 5000 K, held it at 3200 K for 4.5 ps, cooled it to 1400 K in 9 ps and then to 100 K, and relaxed it. r²SCAN at 500 eV (PAW, Γ point, dipole correction) then relaxed it for up to 12 steps, towards 0.12 eV/Å. Atoms tagged 0 stayed where the potentials put them, and those tagged 2 moved as one body. The undoped stacks' and crystalline oxides' values were calculated beforehand in the DFT code, with the same PAW files. A threshold shift is the vacuum step of a blank, which is the same stack with a layer of HfO₂, less this stack's. The blank's layer has as many cations as this one. What HSE06 adds to the blank is taken from a blank with eight. No cell was tested for whether bonds still join the silica to the hafnia.", "check_against_measurements": "At this dose the method failed its check. With La, Al and Y, mean shifts from the blank were 0.37 V off, where predicting no shift gives 0.29, though the three came out in the measured order. From the stack with no layer, which wasn't the check's zero, they were 0.20 V off. The measured values were interpolated or scaled from other doses, and the other elements and quantities are unchecked at this one. Measured with Mg alone, in other stacks: −0.2 V (Ritzenthaler et al., ICICDT 2015) and −0.5 V (Sato et al., VLSI Symposium 2008), both at unknown doses. Measured with Sc alone, in other stacks: −0.05 V for a whole film of its oxide, with fixed charge taken out (Adachi et al., ECS Transactions 11(4), 157, 2007).", "limits": "There is no silicon channel, gate metal or fixed charge, and the layer was put at the interface by hand. The potentials have no explicit long-range electrostatics. PET-MAD's energies favour large dipoles more than r²SCAN's do, so it probably exaggerates differences between layers. The slab's free faces can set its gap. The melt's height is fixed by an assumed volume for each oxide, which the added thickness mostly repeats.", "note": "This is one small glass. Its step scatters from glass to glass by 0.6 to 1.2 V, depending on the layer, so only the mean of many is a prediction. A state's shares are as the DFT code divides it among the atoms, and another division would give other shares.", "zero_of_the_shifts": "The blank only adds HfO₂ to HfO₂, which should shift nothing, yet its vacuum step lies 0.41 ± 0.05 V from that of the stack with no layer, for an unknown cause. So the zero of these shifts is unsure by about that much, and those from the blank were mostly more negative than the measured ones.", "threshold_shift_of_all_cells_V": {"mean": -0.558, "standard_error": 0.078, "cells": 127, "mean_from_the_stack_with_no_layer": -0.146}, "r2SCAN": {"vacuum_step_hafnia_less_silica_eV": -0.718, "slab_gap_eV": 4.245, "highest_filled_state_shares": {"O": 0.94, "Si": 0.0, "Hf": 0.03, "Mg": 0.03, "Sc": 0.01}, "lowest_empty_state_shares": {"O": 0.39, "Si": 0.0, "Hf": 0.6, "Mg": 0.0, "Sc": 0.01}, "threshold_shift_V": -0.955, "largest_force_left_eV_per_angstrom": 0.12, "dopants": {"Mg": {"effective_coordination_number": 4.35, "oxygen_bond_angstrom": 2.042, "share_of_its_oxygens_on_Si": 0.41, "share_of_its_oxygens_on_Hf": 0.68}, "Sc": {"effective_coordination_number": 5.28, "oxygen_bond_angstrom": 2.092, "share_of_its_oxygens_on_Si": 0.47, "share_of_its_oxygens_on_Hf": 0.53}}, "Si_O_Si_bridges": 41, "oxygens_on_one_Si": 14, "O_O_bonds": 0}, "structure_from_the_learned_potentials": {"cell_angstrom": [10.5, 10.5, 29.0], "elements": "O O O O O Si Si O Si Si Si Si O O O O O O Si O O O Si O Si Si O Si Si O O O O O O Si O O O O Si O O O O Si Si Si O O O Si Si Si O O O O O O O Si O O O Si O O Si Si O O Hf O O O Hf Hf O O O O Hf O O Hf O O Hf O Hf O O O Hf O O O O O Hf Hf O O O O O O O Hf O O O O O O O Hf Hf Hf Hf O O O O O Hf O O Hf Hf O O Hf Hf O O Hf Hf O Hf Hf O O Mg Sc Sc O Sc O O O O Mg Mg O Sc O Sc O O Sc Mg O O O Mg O O Mg O", "tags": "000111011101001011000011101100111010001100010100101011000010011110001111122112112121112111222211122221122222211211121122211122222212112112111221111111111111111111111111111", "positions_angstrom": [[0.65, 7.372, 8.551], [7.923, 1.244, 8.78], [8.606, 9.774, 5.767], [0.931, 3.315, 12.012], [4.835, 9.178, 11.891], [7.631, 6.858, 9.969], [7.054, 9.508, 6.21], [7.6, 5.422, 10.703], [8.176, 2.833, 9.192], [6.354, 4.37, 10.937], [3.577, 5.791, 7.142], [4.97, 7.723, 11.285], [9.646, 9.429, 8.075], [1.666, 3.479, 5.215], [6.466, 7.696, 10.678], [0.365, 2.667, 7.313], [9.211, 4.166, 12.9], [10.31, 2.924, 16.402], [6.63, 6.561, 6.945], [2.725, 1.775, 6.836], [2.504, 6.864, 6.543], [7.392, 6.573, 8.39], [1.225, 1.922, 12.773], [1.039, 0.858, 11.543], [8.888, 5.591, 13.718], [6.426, 0.661, 8.517], [5.659, 0.415, 9.922], [10.115, 4.104, 11.455], [10.016, 9.482, 6.506], [9.395, 3.806, 5.442], [9.413, 3.215, 10.215], [9.034, 7.77, 10.118], [4.488, 6.637, 12.426], [0.58, 0.2, 6.324], [2.521, 1.894, 13.754], [1.262, 1.297, 7.326], [8.175, 3.65, 7.755], [7.003, 2.709, 5.516], [6.832, 3.077, 10.093], [5.075, 4.944, 10.102], [0.353, 3.848, 6.166], [1.536, 0.612, 8.755], [5.041, 6.431, 7.234], [4.966, 1.089, 12.496], [3.737, 4.37, 6.396], [6.352, 8.532, 15.189], [5.783, 1.675, 5.825], [3.136, 2.977, 5.831], [10.027, 5.955, 14.841], [4.432, 2.27, 5.098], [4.983, 9.403, 15.466], [7.929, 3.869, 6.169], [3.643, 5.703, 9.976], [1.645, 0.074, 10.287], [6.676, 9.743, 7.782], [6.801, 7.912, 6.04], [5.627, 1.62, 7.46], [6.175, 0.134, 5.383], [6.107, 4.071, 12.51], [0.434, 5.36, 6.783], [0.163, 8.031, 6.09], [10.212, 8.472, 9.218], [3.211, 0.023, 10.568], [10.487, 5.596, 11.071], [3.938, 7.318, 10.082], [0.928, 6.899, 6.996], [2.892, 5.455, 8.573], [7.207, 5.324, 6.058], [4.706, 0.157, 11.222], [2.992, 5.871, 12.66], [0.074, 1.538, 13.85], [2.728, 5.212, 11.198], [10.278, 2.611, 18.355], [1.433, 0.118, 21.889], [10.178, 8.223, 23.899], [6.628, 6.691, 20.214], [7.949, 0.709, 16.411], [3.18, 1.534, 22.372], [4.792, 9.482, 18.311], [10.226, 1.328, 20.246], [6.682, 0.164, 23.844], [2.73, 7.383, 15.969], [10.178, 6.783, 22.376], [5.127, 2.209, 15.13], [7.683, 5.123, 14.721], [8.254, 5.475, 19.661], [4.929, 7.897, 22.085], [0.037, 8.78, 13.571], [1.258, 0.002, 19.725], [5.022, 1.807, 18.171], [4.93, 9.371, 23.474], [8.441, 5.369, 21.89], [3.18, 0.165, 23.845], [8.427, 7.895, 22.088], [3.059, 2.465, 18.292], [3.184, 1.018, 20.058], [9.766, 4.27, 19.283], [6.676, 8.223, 23.902], [4.929, 2.649, 22.082], [6.681, 5.414, 23.844], [4.93, 4.12, 23.473], [1.377, 5.28, 19.808], [7.585, 9.583, 14.969], [10.183, 5.414, 23.849], [3.18, 5.416, 23.847], [3.181, 8.225, 23.9], [8.441, 0.117, 21.89], [1.432, 5.368, 21.89], [10.182, 0.163, 23.847], [0.148, 7.752, 18.376], [8.528, 6.9, 18.285], [8.43, 2.646, 22.087], [3.091, 6.253, 20.311], [1.889, 8.997, 18.459], [1.425, 6.194, 18.068], [1.429, 7.896, 22.089], [8.752, 6.846, 12.752], [3.382, 9.014, 16.871], [3.178, 6.785, 22.374], [6.677, 6.784, 22.376], [1.43, 9.37, 23.475], [4.793, 6.916, 18.197], [10.038, 9.351, 19.555], [9.806, 0.271, 15.929], [4.935, 0.122, 21.889], [10.182, 2.973, 23.897], [8.43, 9.369, 23.474], [6.678, 2.975, 23.898], [1.433, 2.646, 22.085], [1.432, 4.119, 23.474], [8.334, 0.074, 19.713], [3.182, 2.974, 23.899], [7.527, 9.822, 17.862], [6.441, 8.08, 18.494], [6.679, 1.536, 22.374], [10.288, 6.602, 20.225], [8.697, 1.425, 18.246], [8.433, 4.12, 23.474], [5.187, 0.338, 19.735], [6.784, 1.423, 20.276], [5.844, 3.436, 17.112], [10.181, 1.533, 22.373], [4.931, 5.37, 21.888], [1.61, 3.369, 19.337], [6.271, 2.212, 13.488], [9.332, 10.347, 14.04], [10.479, 7.386, 11.981], [6.655, 9.369, 20.11], [4.906, 5.564, 19.683], [7.518, 2.74, 16.44], [4.992, 4.857, 15.942], [3.98, 4.275, 18.371], [1.755, 6.836, 13.033], [3.517, 5.855, 17.061], [8.918, 3.112, 14.92], [3.482, 4.912, 13.825], [1.136, 1.426, 15.746], [1.3, 1.164, 18.052], [0.902, 7.499, 14.927], [6.191, 7.428, 14.054], [6.74, 4.493, 18.716], [5.652, 5.552, 14.105], [8.59, 6.777, 16.239], [6.804, 7.646, 16.493], [0.681, 9.178, 10.345], [2.588, 10.436, 15.794], [3.551, 3.311, 14.833], [10.211, 7.968, 16.495], [2.584, 2.803, 16.429], [4.116, 0.575, 14.495], [7.961, 1.488, 14.232]]}, "structure_after_r2SCAN": {"cell_angstrom": [10.5, 10.5, 29.0], "elements": "O O O O O Si Si O Si Si Si Si O O O O O O Si O O O Si O Si Si O Si Si O O O O O O Si O O O O Si O O O O Si Si Si O O O Si Si Si O O O O O O O Si O O O Si O O Si Si O O Hf O O O Hf Hf O O O O Hf O O Hf O O Hf O Hf O O O Hf O O O O O Hf Hf O O O O O O O Hf O O O O O O O Hf Hf Hf Hf O O O O O Hf O O Hf Hf O O Hf Hf O O Hf Hf O Hf Hf O O Mg Sc Sc O Sc O O O O Mg Mg O Sc O Sc O O Sc Mg O O O Mg O O Mg O", "tags": "000111011101001011000011101100111010001100010100101011000010011110001111122112112121112111222211122221122222211211121122211122222212112112111221111111111111111111111111111", "positions_angstrom": [[0.65, 7.372, 8.551], [7.923, 1.244, 8.78], [8.606, 9.774, 5.767], [0.843, 3.415, 11.94], [4.846, 9.231, 11.852], [7.604, 6.857, 9.972], [7.054, 9.508, 6.21], [7.555, 5.399, 10.651], [8.13, 2.842, 9.184], [6.288, 4.383, 10.887], [3.577, 5.791, 7.142], [4.934, 7.773, 11.251], [9.646, 9.429, 8.075], [1.666, 3.479, 5.215], [6.43, 7.692, 10.66], [0.365, 2.667, 7.313], [9.078, 4.257, 12.791], [10.093, 3.056, 16.21], [6.63, 6.561, 6.945], [2.725, 1.775, 6.836], [2.504, 6.864, 6.543], [7.392, 6.573, 8.39], [1.094, 1.994, 12.649], [0.914, 0.935, 11.425], [8.755, 5.708, 13.554], [6.426, 0.661, 8.517], [5.602, 0.424, 9.881], [10.026, 4.188, 11.381], [10.016, 9.482, 6.506], [9.395, 3.806, 5.442], [9.357, 3.236, 10.186], [8.984, 7.804, 10.07], [4.352, 6.706, 12.357], [0.58, 0.2, 6.324], [2.406, 1.937, 13.581], [1.262, 1.297, 7.326], [8.175, 3.65, 7.755], [7.003, 2.709, 5.516], [6.762, 3.076, 10.054], [5.021, 4.98, 10.073], [0.353, 3.848, 6.166], [1.536, 0.612, 8.755], [5.041, 6.431, 7.234], [4.841, 1.17, 12.402], [3.737, 4.37, 6.396], [6.136, 8.669, 14.958], [5.783, 1.675, 5.825], [3.136, 2.977, 5.831], [9.922, 6.081, 14.628], [4.432, 2.27, 5.098], [4.736, 9.475, 15.246], [7.929, 3.869, 6.169], [3.609, 5.766, 9.967], [1.586, 0.076, 10.274], [6.676, 9.743, 7.782], [6.801, 7.912, 6.04], [5.627, 1.62, 7.46], [6.175, 0.134, 5.383], [5.994, 4.138, 12.455], [0.434, 5.36, 6.783], [0.163, 8.031, 6.09], [10.195, 8.461, 9.2], [3.136, -0.015, 10.588], [10.387, 5.674, 10.984], [3.922, 7.381, 10.02], [0.928, 6.899, 6.996], [2.892, 5.455, 8.573], [7.207, 5.324, 6.058], [4.642, 0.186, 11.174], [2.839, 5.989, 12.592], [-0.078, 1.624, 13.697], [2.625, 5.303, 11.139], [10.003, 2.765, 18.158], [1.133, 0.272, 21.635], [9.878, 8.377, 23.645], [6.327, 6.852, 19.96], [7.702, 0.871, 16.191], [2.881, 1.689, 22.119], [4.526, 9.62, 18.094], [9.949, 1.484, 20.002], [6.382, 0.319, 23.59], [2.512, 7.475, 15.764], [9.879, 6.937, 22.122], [4.937, 2.27, 15.011], [7.554, 5.306, 14.592], [7.975, 5.642, 19.438], [4.629, 8.052, 21.832], [-0.159, 8.913, 13.401], [0.975, 0.142, 19.487], [4.742, 1.936, 17.967], [4.63, 9.525, 23.22], [8.141, 5.523, 21.636], [2.88, 0.32, 23.592], [8.127, 8.049, 21.834], [2.787, 2.611, 18.085], [2.89, 1.167, 19.819], [9.479, 4.438, 19.044], [6.376, 8.378, 23.648], [4.63, 2.803, 21.828], [6.381, 5.568, 23.591], [4.63, 4.275, 23.219], [1.073, 5.444, 19.557], [7.33, 9.754, 14.73], [9.883, 5.568, 23.595], [2.88, 5.57, 23.593], [2.881, 8.379, 23.646], [8.141, 0.272, 21.636], [1.132, 5.522, 21.636], [9.882, 0.317, 23.593], [-0.152, 7.91, 18.147], [8.249, 7.048, 18.05], [8.13, 2.8, 21.833], [2.793, 6.422, 20.05], [1.609, 9.128, 18.235], [1.104, 6.345, 17.818], [1.129, 8.05, 21.835], [8.579, 6.939, 12.572], [3.144, 9.089, 16.698], [2.878, 6.94, 22.121], [6.378, 6.939, 22.122], [1.13, 9.525, 23.221], [4.506, 7.076, 17.926], [9.748, 9.514, 19.309], [9.562, 0.378, 15.75], [4.635, 0.276, 21.635], [9.882, 3.128, 23.643], [8.13, 9.524, 23.221], [6.378, 3.129, 23.644], [1.133, 2.8, 21.831], [1.132, 4.274, 23.22], [8.049, 0.227, 19.47], [2.882, 3.128, 23.645], [7.218, 9.995, 17.626], [6.168, 8.229, 18.258], [6.379, 1.69, 22.12], [9.988, 6.769, 19.984], [8.43, 1.576, 18.011], [8.134, 4.274, 23.22], [4.91, 0.483, 19.5], [6.498, 1.578, 20.026], [5.622, 3.547, 16.961], [9.882, 1.687, 22.119], [4.631, 5.525, 21.634], [1.328, 3.537, 19.092], [6.091, 2.298, 13.401], [9.125, 10.477, 13.858], [10.356, 7.49, 11.904], [6.387, 9.517, 19.877], [4.606, 5.731, 19.444], [7.296, 2.924, 16.232], [4.851, 4.977, 15.781], [3.719, 4.41, 18.144], [1.635, 7.005, 12.908], [3.281, 5.94, 16.797], [8.731, 3.262, 14.758], [3.284, 5.033, 13.768], [0.899, 1.514, 15.607], [1.028, 1.308, 17.826], [0.711, 7.664, 14.789], [6.07, 7.549, 13.828], [6.467, 4.629, 18.531], [5.514, 5.667, 13.995], [8.342, 6.891, 16.006], [6.569, 7.79, 16.267], [0.643, 9.178, 10.331], [2.333, 10.499, 15.63], [3.372, 3.367, 14.65], [9.924, 8.117, 16.265], [2.355, 2.91, 16.214], [3.903, 0.654, 14.36], [7.803, 1.636, 14.065]]}, "run_times": ["melt and quench of 2 cells with the learned potential PET-MAD, 64 runs (171 atoms): 2,186 to 6,576 s each on 4 vCPUs (AMD EPYC, Intel Xeon).", "r²SCAN relaxation, 127 runs (171 atoms): 106 to 808 s each on 16 vCPUs (AMD EPYC, Intel Xeon).", "HSE06 single point, 4 runs (171 atoms): 643 to 748 s each on 16 vCPUs (AMD EPYC)."]}